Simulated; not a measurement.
{"formula": "Y2CdS4", "space_group": "Fd-3m", "property": "effective masses", "method": {"name": "r²SCAN+rVV10 without spin–orbit coupling or phonons, as the bare bands' conductivity masses, averaged over each edge's carriers at 300 K", "program": "The DFT code and BoltzTraP2 26.3.1", "known_error": "In our tests against HSE06 with spin–orbit coupling, r²SCAN's mean masses were 8% off for the electrons of 12 semiconductors and 13% off for the holes of nine, which were mostly too light."}, "notes": ["The distance to the next band is the least at one k-point, among the states within 0.1 eV of the edge.", "Spin–orbit coupling splits a degenerate valence top, and in our tests on nine cubic crystals made the holes' density-of-states mass 1.8 times lighter.", "The remaining notes are on the crystal's structure and ground state.", "The gap in r²SCAN+rVV10 is typically 20 to 30% too narrow, by our tests."], "caution": "The crystal's structure or ground state is in some doubt; see the notes after the results.", "values": {"electron_mass_mₑ": 0.28, "electron_density_of_states_mass_mₑ": 0.27, "effective_density_of_conduction_states_at_300_K_per_cm3": 3.5e+18, "conduction_bottom_at": "Γ", "distance_to_the_next_conduction_band_eV": 1.08, "hole_mass_mₑ": 1.1, "hole_density_of_states_mass_mₑ": 2.7, "effective_density_of_valence_states_at_300_K_per_cm3": 1.1e+20, "valence_top_at": "Γ", "distance_to_the_next_valence_band_eV": 0.0}, "structure": {"origin_choice": 2, "cell": {"a": 11.206}, "sites": [["Y", "16c", 0, 0, 0], ["Cd", "8b", 0.375, 0.375, 0.375], ["S", "32e", 0.2434, 0.2434, 0.2434]], "relaxed_in": "r²SCAN+rVV10", "starting_structure": "a calculated one from the Materials Project"}, "ground_state": {"method": "r²SCAN+rVV10", "program": "dft", "energy_above_hull_meV_per_atom": 6, "magnetic_order": "none"}, "notes_on_the_results": {"notes": ["Three bands meet at the valence top.", "The remaining notes are on the crystal's structure and ground state.", "Learned potentials relaxed some other structures of this formula and put them higher, and DFT didn't calculate them, so one may still be lower."]}, "run_times": {"this_property": ["r²SCAN+rVV10 single point with band energies (14 atoms, 3×3×3 k-mesh, bands at 16 k-points): 9 s on 4 vCPUs (AMD EPYC).", "r²SCAN+rVV10 single point with band energies, 5 runs (14 atoms, 3×3×3 k-mesh): from 7 s (bands at 40 k-points) to 13 s (bands at 320 k-points) on 16 vCPUs (AMD EPYC), summing to 46 s.", "BoltzTraP2, band interpolation and Boltzmann transport (14 atoms, 4 bands, 202 irreducible k-points): 5 s on 4 vCPUs (AMD EPYC).", "Together these used 13 vCPU-minutes."]}}